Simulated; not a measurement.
{"formula": "SrAu2In2", "space_group": "P4/nmm", "property": "plasma frequency and Fermi velocity", "method": {"name": "r²SCAN", "program": "The DFT code and BoltzTraP2 26.3.1", "known_error": "In our tests on 28 metals, its plasma frequencies missed the measured ones by 13% in the median and were mostly too high, most of all in the magnets Fe and FeSn, at 1.7 and 2.6 times the measured."}, "notes": ["BoltzTraP2 interpolated the bands from 544 irreducible k-points. The sums over the Fermi surface are at 300 K, without spin–orbit coupling. The plasma frequency is Drude's, unscreened. All electrons are taken to have one mean free path λ, which isn't calculated. Correlations that make electrons heavier are left out."], "values": {"plasma_frequency_eV": 5.07, "rms_fermi_velocity_1e5_m_per_s": 7.67, "resistivity_times_mean_free_path_1e-16_ohm_m2": 15.2, "lowest_plasma_frequency_eV": 3.71, "highest_plasma_frequency_eV": 5.63, "resistivity_times_mean_free_path_along_best_axis_1e-16_ohm_m2": 12.1, "resistivity_times_mean_free_path_along_worst_axis_1e-16_ohm_m2": 32.4}, "structure": {"origin_choice": 2, "cell": {"a": 4.723, "c": 11.218}, "sites": [["Sr", "2c", 0.25, 0.25, 0.2424], ["Au", "2a", 0.75, 0.25, 0], ["Au", "2c", 0.25, 0.25, 0.634], ["In", "2b", 0.75, 0.25, 0.5], ["In", "2c", 0.25, 0.25, 0.8748]], "relaxed_in": "r²SCAN", "starting_structure": "a calculated one from the Alexandria database"}, "ground_state": {"method": "r²SCAN", "program": "dft", "energy_above_hull_meV_per_atom": 25, "magnetic_order": "none"}, "notes_on_the_results": {"notes": ["The plasma frequency is 5.63 eV in the ab plane and 3.71 along c, with a root mean square of 5.07. On their own k-mesh, these sums have 0.42 states per eV and atom at the Fermi level.", "The resistivity times λ is 12.1 × 10⁻¹⁶ Ω m² in the ab plane and 32.4 along c, with a harmonic mean of 15.2.", "The remaining notes are on the crystal's structure and ground state.", "The crystal lies 25 meV per atom above another structure of this formula, a measured one (COD 4308152) in space group Pnma."]}, "run_times": {"this_property": ["r²SCAN single point with band energies (10 atoms, 196 k-points, bands at 40 k-points): 30 s on 4 vCPUs (Intel Xeon).", "r²SCAN single point with band energies, 6 runs (10 atoms, 196 k-points): from 7 s (bands at 216 k-points) to 31 s (bands at 544 k-points) on 16 vCPUs, summing to 2.2 min.", "BoltzTraP2, band interpolation and Boltzmann transport, 4 runs (10 atoms): from 6 s (7 bands, 40 irreducible k-points) to 14 s (8 bands, 544 irreducible k-points) on 4 vCPUs (AMD EPYC), summing to 39 s.", "Together these used 40 vCPU-minutes."]}}